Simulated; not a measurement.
{"material": "amorphous Hf₀.₆Ti₀.₄O₁.₄₅N₀.₃₆ on GaN", "family": "amorphous insulators on GaN and silicon carbide", "design": {"channel": "GaN", "host": "Hf", "guest": "Ti", "share": 0.4, "nitrogen": 0.2}, "what": "one periodic stack of amorphous Hf₀.₆Ti₀.₄O₁.₄₅N₀.₃₆ and GaN(0001), with two interfaces", "formula": "Ga120Hf24Ti16H18N136O65", "method": "Quenched from the melt with the learned potential PET-MAD, and partly relaxed in r²SCAN with the channel's inner planes held. The barriers use this stack's line-up, HSE06 edges for the channel, and dielectric-dependent PBE0 edges for the vibrating glass. The channel is two mirrored halves, whose backs are capped with hydrogen and face each other across a gap.", "check_against_measurements": {"summary": "Barriers for holes were compared with 18 photoemission values from three groups, mostly of simple oxides on GaN. A change of insulator within one group's values was 0.63 eV off, against 1.03 eV for predicting no change, but among the metal oxides alone it was hardly better than predicting no change. Barriers for electrons failed the same check (1.6 eV off, no better than no change), and oxynitrides, the interface's own dipole and the other properties are unchecked.", "properties": {"barrier for holes": {"bar": "missed, with an error in a change of 0.63 eV, where 0.5 was allowed and predicting no change gives 1.03", "least_change_taken_as_resolved": "0.65 eV"}}, "failed": {"barrier for electrons": "an error in a change of 1.63 eV, against a bar of 0.50 and 1.60 for predicting no change"}}, "known_limit": "Against 12 measured cases on GaN and SiC, ten of this method's conduction edges were within about 0.8 eV, as often high as low. MgO's was about 3 eV too low, and that of an oxide of Al and Ti 1.5 eV too high. So a change in the barrier for electrons between insulators was no better than predicting none.", "caveats": ["By our own rule, a cell is partly crystallised if its cations' strongest Bragg peak is over half a perfect crystal's. Glassy ones have 0.15 to 0.4 of it, and some lie between.", "The hybrid's gaps of these glasses can miss those of real films by about 2 eV either way. Silica's is 9.9 eV against a measured 8.9 (Afanas'ev and Stesmans, 2000), and MgO's barriers on GaN are 2.3 eV for holes and 0.1 for electrons, against a measured 1.2 and 2.8 (Supardan and colleagues, 2019)."], "against_photoemission": "This very pair wasn't compared. In the check's HfO₂ on GaN, the barrier for holes is 0.31 eV above the median of 2 series of measurements (whose values span 1.3 eV). Nitrogen moves the valence edge, and this design may miss by another amount.", "quench_ps": 13.8, "partly_crystallised": false, "strongest_bragg_peak_of_the_cations": 0.255, "barriers_ev": {"electrons": 0.577, "holes": 0.298}, "r2scan_gap_at_one_k_point_ev": 2.25, "largest_force_left_ev_angstrom": 0.119, "structure_from_learned_potential": {"lattice_angstrom": [[9.567, 5.524, 0.0], [-9.567, 5.524, 0.0], [0.0, 0.0, 46.403]], "sites_fractional": [["Ga", 0.9973, 0.4985, 0.6042], ["Ga", 0.1648, 0.835, 0.6049], ["Ga", 0.0017, 0.0021, 0.6049], ["Ga", 0.1662, 0.3356, 0.6059], ["Ga", 0.3302, 0.6661, 0.6056], ["Ga", 0.3325, 0.1712, 0.6071], ["Ga", 0.4978, 0.5044, 0.6058], ["Ga", 0.6675, 0.837, 0.6044], ["Ga", 0.5006, 0.0001, 0.5972], ["Ga", 0.6652, 0.3335, 0.6044], ["Ga", 0.8327, 0.6668, 0.6042], ["Ga", 0.8357, 0.1672, 0.6033], ["N", 0.1647, 0.6684, 0.5915], ["N", 0.3334, 0.0037, 0.5922], ["N", 0.1681, 0.1685, 0.5909], ["N", 0.3317, 0.5011, 0.5908], ["N", 0.4977, 0.8324, 0.5897], ["N", 0.4983, 0.336, 0.5923], ["N", 0.6653, 0.6677, 0.5914], ["N", 0.8349, 0.0004, 0.5907], ["N", 0.6678, 0.1663, 0.5897], ["N", 0.8309, 0.4986, 0.5901], ["N", 0.0004, 0.8359, 0.5906], ["N", 0.0013, 0.3354, 0.5902], ["Ga", 0.1665, 0.6667, 0.5491], ["Ga", 0.3314, 0.0008, 0.5484], ["Ga", 0.1668, 0.1672, 0.5492], ["Ga", 0.3329, 0.4996, 0.5491], ["Ga", 0.4996, 0.8312, 0.5478], ["Ga", 0.4994, 0.3339, 0.5495], ["Ga", 0.6663, 0.6661, 0.5491], ["Ga", 0.834, 0.9998, 0.5487], ["Ga", 0.6686, 0.1683, 0.5476], ["Ga", 0.8334, 0.5001, 0.5486], ["Ga", 0.9997, 0.8339, 0.5488], ["Ga", 0.0012, 0.3342, 0.5486], ["N", 0.0, 0.5, 0.5349], ["N", 0.1667, 0.8333, 0.5349], ["N", 0.0, 0.0, 0.5349], ["N", 0.1667, 0.3333, 0.5349], ["N", 0.3333, 0.6667, 0.5349], ["N", 0.3333, 0.1667, 0.5349], ["N", 0.5, 0.5, 0.5349], ["N", 0.6667, 0.8333, 0.5349], ["N", 0.5, 0.0, 0.5349], ["N", 0.6667, 0.3333, 0.5349], ["N", 0.8333, 0.6667, 0.5349], ["N", 0.8333, 0.1667, 0.5349], ["Ga", 0.0, 0.5, 0.4927], ["Ga", 0.1667, 0.8333, 0.4927], ["Ga", 0.0, 0.0, 0.4927], ["Ga", 0.1667, 0.3333, 0.4927], ["Ga", 0.3333, 0.6667, 0.4927], ["Ga", 0.3333, 0.1667, 0.4927], ["Ga", 0.5, 0.5, 0.4927], ["Ga", 0.6667, 0.8333, 0.4927], ["Ga", 0.5, 0.0, 0.4927], ["Ga", 0.6667, 0.3333, 0.4927], ["Ga", 0.8333, 0.6667, 0.4927], ["Ga", 0.8333, 0.1667, 0.4927], ["N", 0.1667, 0.6667, 0.4789], ["N", 0.3333, 1.0, 0.4789], ["N", 0.1667, 0.1667, 0.4789], ["N", 0.3333, 0.5, 0.4789], ["N", 0.5, 0.8333, 0.4789], ["N", 0.5, 0.3333, 0.4789], ["N", 0.6667, 0.6667, 0.4789], ["N", 0.8333, 1.0, 0.4789], ["N", 0.6667, 0.1667, 0.4789], ["N", 0.8333, 0.5, 0.4789], ["N", 0.0, 0.8333, 0.4789], ["N", 1.0, 0.3333, 0.4789], ["Ga", 0.1667, 0.6667, 0.4367], ["Ga", 0.3333, 1.0, 0.4367], ["Ga", 0.1667, 0.1667, 0.4367], ["Ga", 0.3333, 0.5, 0.4367], ["Ga", 0.5, 0.8333, 0.4367], ["Ga", 0.5, 0.3333, 0.4367], ["Ga", 0.6667, 0.6667, 0.4367], ["Ga", 0.8333, 1.0, 0.4367], ["Ga", 0.6667, 0.1667, 0.4367], ["Ga", 0.8333, 0.5, 0.4367], ["Ga", 0.0, 0.8333, 0.4367], ["Ga", 1.0, 0.3333, 0.4367], ["N", 0.0, 0.5, 0.4229], ["N", 0.1667, 0.8333, 0.4229], ["N", 0.0, 0.0, 0.4229], ["N", 0.1667, 0.3333, 0.4229], ["N", 0.3333, 0.6667, 0.4229], ["N", 0.3333, 0.1667, 0.4229], ["N", 0.5, 0.5, 0.4229], ["N", 0.6667, 0.8333, 0.4229], ["N", 0.5, 0.0, 0.4229], ["N", 0.6667, 0.3333, 0.4229], ["N", 0.8333, 0.6667, 0.4229], ["N", 0.8333, 0.1667, 0.4229], ["Ga", 0.0, 0.5, 0.3808], ["Ga", 0.1667, 0.8333, 0.3808], ["Ga", 0.0, 0.0, 0.3808], ["Ga", 0.1667, 0.3333, 0.3808], ["Ga", 0.3333, 0.6667, 0.3808], ["Ga", 0.3333, 0.1667, 0.3808], ["Ga", 0.5, 0.5, 0.3808], ["Ga", 0.6667, 0.8333, 0.3808], ["Ga", 0.5, 0.0, 0.3808], ["Ga", 0.6667, 0.3333, 0.3808], ["Ga", 0.8333, 0.6667, 0.3808], ["Ga", 0.8333, 0.1667, 0.3808], ["N", 0.1667, 0.6667, 0.367], ["N", 0.3333, 1.0, 0.367], ["N", 0.1667, 0.1667, 0.367], ["N", 0.3333, 0.5, 0.367], ["N", 0.5, 0.8333, 0.367], ["N", 0.5, 0.3333, 0.367], ["N", 0.6667, 0.6667, 0.367], ["N", 0.8333, 1.0, 0.367], ["N", 0.6667, 0.1667, 0.367], ["N", 0.8333, 0.5, 0.367], ["N", 0.0, 0.8333, 0.367], ["N", 1.0, 0.3333, 0.367], ["H", 0.3333, 1.0, 0.345], ["H", 0.1667, 0.1667, 0.345], ["H", 0.3333, 0.5, 0.345], ["H", 0.5, 0.8333, 0.345], ["H", 0.6667, 0.6667, 0.345], ["H", 0.6667, 0.1667, 0.345], ["H", 0.8333, 0.5, 0.345], ["H", 0.0, 0.8333, 0.345], ["H", 1.0, 0.3333, 0.345], ["Ga", 0.9958, 0.4957, 0.9999], ["Ga", 0.1656, 0.8303, 0.0007], ["Ga", 0.003, 0.9999, 0.999], ["Ga", 0.1631, 0.33, 0.0014], ["Ga", 0.3293, 0.6633, 0.9983], ["Ga", 0.3319, 0.1643, 0.0027], ["Ga", 0.4974, 0.501, 0.0024], ["Ga", 0.671, 0.8367, 0.9991], ["Ga", 0.4996, 0.993, 0.9965], ["Ga", 0.661, 0.33, 0.0001], ["Ga", 0.8293, 0.6668, 0.0001], ["Ga", 0.8341, 0.1682, 0.0013], ["N", 0.1641, 0.6625, 0.0138], ["N", 0.3364, 0.997, 0.0133], ["N", 0.1665, 0.166, 0.0148], ["N", 0.3309, 0.5002, 0.0139], ["N", 0.4981, 0.829, 0.0124], ["N", 0.4988, 0.3339, 0.0144], ["N", 0.665, 0.6674, 0.0142], ["N", 0.8378, 0.0019, 0.0139], ["N", 0.6592, 0.1624, 0.0131], ["N", 0.8278, 0.4974, 0.0132], ["N", 0.9976, 0.8306, 0.0139], ["N", 0.9981, 0.3335, 0.0151], ["Ga", 0.1667, 0.6659, 0.0557], ["Ga", 0.3347, 0.9991, 0.0557], ["Ga", 0.166, 0.1663, 0.0564], ["Ga", 0.3327, 0.5007, 0.056], ["Ga", 0.4996, 0.8329, 0.055], ["Ga", 0.5004, 0.3335, 0.0565], ["Ga", 0.6672, 0.6676, 0.0561], ["Ga", 0.8344, 0.0001, 0.0558], ["Ga", 0.6647, 0.1654, 0.0555], ["Ga", 0.8328, 0.4998, 0.0557], ["Ga", 0.9998, 0.8334, 0.0558], ["Ga", 0.9996, 0.3335, 0.0565], ["N", 0.0, 0.5, 0.0698], ["N", 0.1667, 0.8333, 0.0698], ["N", 0.0, 0.0, 0.0698], ["N", 0.1667, 0.3333, 0.0698], ["N", 0.3333, 0.6667, 0.0698], ["N", 0.3333, 0.1667, 0.0698], ["N", 0.5, 0.5, 0.0698], ["N", 0.6667, 0.8333, 0.0698], ["N", 0.5, 0.0, 0.0698], ["N", 0.6667, 0.3333, 0.0698], ["N", 0.8333, 0.6667, 0.0698], ["N", 0.8333, 0.1667, 0.0698], ["Ga", 0.0, 0.5, 0.1119], ["Ga", 0.1667, 0.8333, 0.1119], ["Ga", 0.0, 0.0, 0.1119], ["Ga", 0.1667, 0.3333, 0.1119], ["Ga", 0.3333, 0.6667, 0.1119], ["Ga", 0.3333, 0.1667, 0.1119], ["Ga", 0.5, 0.5, 0.1119], ["Ga", 0.6667, 0.8333, 0.1119], ["Ga", 0.5, 0.0, 0.1119], ["Ga", 0.6667, 0.3333, 0.1119], ["Ga", 0.8333, 0.6667, 0.1119], ["Ga", 0.8333, 0.1667, 0.1119], ["N", 0.1667, 0.6667, 0.1257], ["N", 0.3333, 1.0, 0.1257], ["N", 0.1667, 0.1667, 0.1257], ["N", 0.3333, 0.5, 0.1257], ["N", 0.5, 0.8333, 0.1257], ["N", 0.5, 0.3333, 0.1257], ["N", 0.6667, 0.6667, 0.1257], ["N", 0.8333, 1.0, 0.1257], ["N", 0.6667, 0.1667, 0.1257], ["N", 0.8333, 0.5, 0.1257], ["N", 0.0, 0.8333, 0.1257], ["N", 1.0, 0.3333, 0.1257], ["Ga", 0.1667, 0.6667, 0.1679], ["Ga", 0.3333, 1.0, 0.1679], ["Ga", 0.1667, 0.1667, 0.1679], ["Ga", 0.3333, 0.5, 0.1679], ["Ga", 0.5, 0.8333, 0.1679], ["Ga", 0.5, 0.3333, 0.1679], ["Ga", 0.6667, 0.6667, 0.1679], ["Ga", 0.8333, 1.0, 0.1679], ["Ga", 0.6667, 0.1667, 0.1679], ["Ga", 0.8333, 0.5, 0.1679], ["Ga", 0.0, 0.8333, 0.1679], ["Ga", 1.0, 0.3333, 0.1679], ["N", 0.0, 0.5, 0.1817], ["N", 0.1667, 0.8333, 0.1817], ["N", 0.0, 0.0, 0.1817], ["N", 0.1667, 0.3333, 0.1817], ["N", 0.3333, 0.6667, 0.1817], ["N", 0.3333, 0.1667, 0.1817], ["N", 0.5, 0.5, 0.1817], ["N", 0.6667, 0.8333, 0.1817], ["N", 0.5, 0.0, 0.1817], ["N", 0.6667, 0.3333, 0.1817], ["N", 0.8333, 0.6667, 0.1817], ["N", 0.8333, 0.1667, 0.1817], ["Ga", 0.0, 0.5, 0.2239], ["Ga", 0.1667, 0.8333, 0.2239], ["Ga", 0.0, 0.0, 0.2239], ["Ga", 0.1667, 0.3333, 0.2239], ["Ga", 0.3333, 0.6667, 0.2239], ["Ga", 0.3333, 0.1667, 0.2239], ["Ga", 0.5, 0.5, 0.2239], ["Ga", 0.6667, 0.8333, 0.2239], ["Ga", 0.5, 0.0, 0.2239], ["Ga", 0.6667, 0.3333, 0.2239], ["Ga", 0.8333, 0.6667, 0.2239], ["Ga", 0.8333, 0.1667, 0.2239], ["N", 0.1667, 0.6667, 0.2377], ["N", 0.3333, 1.0, 0.2377], ["N", 0.1667, 0.1667, 0.2377], ["N", 0.3333, 0.5, 0.2377], ["N", 0.5, 0.8333, 0.2377], ["N", 0.5, 0.3333, 0.2377], ["N", 0.6667, 0.6667, 0.2377], ["N", 0.8333, 1.0, 0.2377], ["N", 0.6667, 0.1667, 0.2377], ["N", 0.8333, 0.5, 0.2377], ["N", 0.0, 0.8333, 0.2377], ["N", 1.0, 0.3333, 0.2377], ["H", 0.3333, 1.0, 0.2597], ["H", 0.1667, 0.1667, 0.2597], ["H", 0.3333, 0.5, 0.2597], ["H", 0.5, 0.8333, 0.2597], ["H", 0.6667, 0.6667, 0.2597], ["H", 0.6667, 0.1667, 0.2597], ["H", 0.8333, 0.5, 0.2597], ["H", 0.0, 0.8333, 0.2597], ["H", 1.0, 0.3333, 0.2597], ["O", 0.8697, 0.0394, 0.9134], ["Hf", 0.3678, 0.8105, 0.9265], ["O", 0.671, 0.6804, 0.6899], ["O", 0.9825, 0.4946, 0.6444], ["N", 0.1634, 0.3199, 0.6463], ["O", 0.0622, 0.8811, 0.9098], ["O", 0.8252, 0.493, 0.8542], ["O", 0.128, 0.4848, 0.8541], ["O", 0.512, 0.9553, 0.9553], ["O", 0.5963, 0.1165, 0.8126], ["O", 0.4789, 0.5113, 0.6466], ["N", 0.9683, 0.3558, 0.9048], ["Ti", 0.7148, 0.018, 0.9412], ["Hf", 0.992, 0.6706, 0.94], ["Ti", 0.1937, 0.373, 0.8693], ["N", 0.6957, 0.8494, 0.9589], ["O", 0.074, 0.954, 0.8554], ["O", 0.0624, 0.0127, 0.9613], ["Hf", 0.8046, 0.3276, 0.9352], ["Hf", 0.1504, 0.9942, 0.6727], ["O", 0.773, 0.9886, 0.7468], ["Hf", 0.1808, 0.0234, 0.7669], ["N", 0.0936, 0.0927, 0.7982], ["Ti", 0.1896, 0.6971, 0.7768], ["O", 0.1553, 0.3413, 0.9626], ["O", 0.1424, 0.6546, 0.9128], ["Hf", 0.5863, 0.7295, 0.87], ["Ti", 0.9253, 0.0347, 0.7724], ["Hf", 0.3305, 0.3405, 0.6691], ["N", 0.9836, 0.8267, 0.6953], ["Ti", 0.4882, 0.1311, 0.7845], ["O", 0.0017, 0.5952, 0.767], ["Hf", 0.2109, 0.89, 0.8789], ["O", 0.706, 0.1409, 0.9105], ["O", 0.6169, 0.7236, 0.7416], ["O", 0.6759, 0.1873, 0.7016], ["O", 0.762, 0.9311, 0.8626], ["O", 0.3258, 0.9639, 0.9155], ["O", 0.6268, 0.5884, 0.8486], ["Ti", 0.1996, 0.2636, 0.7268], ["O", 0.5446, 0.3309, 0.8185], ["N", 0.1551, 0.1694, 0.6925], ["N", 0.3337, 0.4403, 0.7134], ["N", 0.8095, 0.1772, 0.9618], ["Hf", 0.3308, 0.8387, 0.7187], ["O", 0.0391, 0.1889, 0.8711], ["O", 0.3219, 0.1712, 0.6476], ["O", 0.3345, 0.0108, 0.699], ["N", 0.7806, 0.584, 0.7361], ["O", 0.6655, 0.2977, 0.6423], ["Hf", 0.4287, 0.5894, 0.7463], ["Hf", 0.9948, 0.5306, 0.8777], ["O", 0.6358, 0.3303, 0.9568], ["Hf", 0.6843, 0.0087, 0.8308], ["O", 0.0268, 0.1985, 0.7472], ["O", 0.1143, 0.7108, 0.8573], ["Hf", 0.6538, 0.6795, 0.9363], ["Hf", 0.9239, 0.9313, 0.8866], ["O", 0.252, 0.4368, 0.9038], ["O", 0.8538, 0.666, 0.6427], ["O", 0.4263, 0.5042, 0.7849], ["Ti", 0.7202, 0.5326, 0.8846], ["Ti", 0.007, 0.177, 0.6652], ["O", 0.1356, 0.7064, 0.7058], ["Hf", 0.9989, 0.6687, 0.6661], ["O", 0.5683, 0.4718, 0.9112], ["Hf", 0.5025, 0.1821, 0.7184], ["N", 0.9792, 0.4927, 0.9589], ["Hf", 0.8357, 0.1612, 0.7224], ["Hf", 0.5079, 0.7043, 0.6665], ["O", 0.5329, 0.3584, 0.6984], ["Hf", 0.8187, 0.3228, 0.6664], ["Ti", 0.4153, 0.2393, 0.8759], ["O", 0.8391, 0.4967, 0.6882], ["O", 0.3138, 0.6872, 0.7512], ["Ti", 0.6972, 0.5332, 0.7003], ["O", 0.9642, 0.2897, 0.6916], ["O", 0.8104, 0.0114, 0.8029], ["O", 0.349, 0.1721, 0.9625], ["O", 0.8467, 0.3081, 0.7484], ["N", 0.9632, 0.8995, 0.7527], ["O", 0.3797, 0.557, 0.8513], ["N", 0.1723, 0.8345, 0.96], ["Hf", 0.7963, 0.4341, 0.7636], ["O", 0.3476, 0.2194, 0.9111], ["O", 0.346, 0.6765, 0.6442], ["Ti", 0.8707, 0.182, 0.8878], ["O", 0.3073, 0.2922, 0.8481], ["O", 0.3547, 0.811, 0.8791], ["O", 0.3051, 0.649, 0.9569], ["O", 0.5021, 0.4974, 0.9614], ["O", 0.8211, 0.669, 0.9589], ["O", 0.1918, 0.8472, 0.7554], ["Ti", 0.4789, 0.3374, 0.9423], ["Ti", 0.6982, 0.317, 0.8349], ["N", 0.7623, 0.7299, 0.8956], ["O", 0.6479, 0.8454, 0.6428], ["O", 0.8464, 0.015, 0.6941], ["O", 0.5211, 0.8163, 0.8388], ["O", 0.1558, 0.8449, 0.6453], ["N", 0.2649, 0.7297, 0.8115], ["O", 0.7782, 0.1988, 0.8534], ["O", 0.018, 0.0203, 0.6451], ["O", 0.3438, 0.0722, 0.8592], ["O", 0.8568, 0.183, 0.6428], ["Hf", 0.1449, 0.4685, 0.9368], ["O", 0.6011, 0.3195, 0.874], ["Ti", 0.1965, 0.9976, 0.9428], ["Ti", 0.1969, 0.0912, 0.8282], ["Hf", 0.467, 0.461, 0.8232], ["O", 0.3024, 0.183, 0.742], ["O", 0.8032, 0.3909, 0.8047], ["O", 0.4589, 0.0235, 0.75], ["Ti", 0.2956, 0.685, 0.8467], ["Hf", 0.9935, 0.7359, 0.7334], ["N", 0.3128, 0.0606, 0.801], ["Hf", 0.7975, 0.848, 0.7183], ["N", 0.8496, 0.5263, 0.9093], ["O", 0.5807, 0.2865, 0.7585], ["O", 0.4575, 0.7896, 0.7], ["O", 0.5187, 0.7387, 0.9105]]}, "structure_after_r2scan": {"lattice_angstrom": [[9.567, 5.524, 0.0], [-9.567, 5.524, 0.0], [0.0, 0.0, 46.403]], "sites_fractional": [["Ga", 0.9973, 0.4972, 0.6043], ["Ga", 0.1649, 0.8339, 0.605], ["Ga", 0.0024, 0.0012, 0.6051], ["Ga", 0.1667, 0.3344, 0.6061], ["Ga", 0.3312, 0.6653, 0.6054], ["Ga", 0.3326, 0.1701, 0.6071], ["Ga", 0.4983, 0.5033, 0.606], ["Ga", 0.6684, 0.8365, 0.6042], ["Ga", 0.5014, 0.9996, 0.5979], ["Ga", 0.666, 0.3324, 0.6045], ["Ga", 0.8336, 0.6661, 0.6043], ["Ga", 0.8364, 0.1666, 0.6033], ["N", 0.1651, 0.6675, 0.5916], ["N", 0.3337, 0.0028, 0.5922], ["N", 0.1685, 0.1676, 0.5909], ["N", 0.3324, 0.5001, 0.5908], ["N", 0.4984, 0.8322, 0.5897], ["N", 0.499, 0.3352, 0.5923], ["N", 0.666, 0.6669, 0.5915], ["N", 0.8361, 0.0002, 0.5906], ["N", 0.6686, 0.1655, 0.5898], ["N", 0.8315, 0.4977, 0.5901], ["N", 0.0011, 0.8355, 0.5906], ["N", 0.0019, 0.3346, 0.5903], ["Ga", 0.1664, 0.6665, 0.5493], ["Ga", 0.3315, 0.0008, 0.5486], ["Ga", 0.1668, 0.1672, 0.5493], ["Ga", 0.3329, 0.4993, 0.5492], ["Ga", 0.4996, 0.8314, 0.5479], ["Ga", 0.4994, 0.3339, 0.5496], ["Ga", 0.6663, 0.6659, 0.5492], ["Ga", 0.8343, 0.9999, 0.5487], ["Ga", 0.6686, 0.1681, 0.5477], ["Ga", 0.8334, 0.4999, 0.5487], ["Ga", 0.9998, 0.8339, 0.5489], ["Ga", 0.0014, 0.3342, 0.5487], ["N", 0.0, 0.5, 0.5349], ["N", 0.1667, 0.8333, 0.5349], ["N", 0.0, 0.0, 0.5349], ["N", 0.1667, 0.3333, 0.5349], ["N", 0.3333, 0.6667, 0.5349], ["N", 0.3333, 0.1667, 0.5349], ["N", 0.5, 0.5, 0.5349], ["N", 0.6667, 0.8333, 0.5349], ["N", 0.5, 0.0, 0.5349], ["N", 0.6667, 0.3333, 0.5349], ["N", 0.8333, 0.6667, 0.5349], ["N", 0.8333, 0.1667, 0.5349], ["Ga", 0.0, 0.5, 0.4927], ["Ga", 0.1667, 0.8333, 0.4927], ["Ga", 0.0, 0.0, 0.4927], ["Ga", 0.1667, 0.3333, 0.4927], ["Ga", 0.3333, 0.6667, 0.4927], ["Ga", 0.3333, 0.1667, 0.4927], ["Ga", 0.5, 0.5, 0.4927], ["Ga", 0.6667, 0.8333, 0.4927], ["Ga", 0.5, 0.0, 0.4927], ["Ga", 0.6667, 0.3333, 0.4927], ["Ga", 0.8333, 0.6667, 0.4927], ["Ga", 0.8333, 0.1667, 0.4927], ["N", 0.1667, 0.6667, 0.4789], ["N", 0.3333, 1.0, 0.4789], ["N", 0.1667, 0.1667, 0.4789], ["N", 0.3333, 0.5, 0.4789], ["N", 0.5, 0.8333, 0.4789], ["N", 0.5, 0.3333, 0.4789], ["N", 0.6667, 0.6667, 0.4789], ["N", 0.8333, 1.0, 0.4789], ["N", 0.6667, 0.1667, 0.4789], ["N", 0.8333, 0.5, 0.4789], ["N", 0.0, 0.8333, 0.4789], ["N", 1.0, 0.3333, 0.4789], ["Ga", 0.1667, 0.6667, 0.4367], ["Ga", 0.3333, 1.0, 0.4367], ["Ga", 0.1667, 0.1667, 0.4367], ["Ga", 0.3333, 0.5, 0.4367], ["Ga", 0.5, 0.8333, 0.4367], ["Ga", 0.5, 0.3333, 0.4367], ["Ga", 0.6667, 0.6667, 0.4367], ["Ga", 0.8333, 1.0, 0.4367], ["Ga", 0.6667, 0.1667, 0.4367], ["Ga", 0.8333, 0.5, 0.4367], ["Ga", 0.0, 0.8333, 0.4367], ["Ga", 1.0, 0.3333, 0.4367], ["N", 0.0, 0.5, 0.4229], ["N", 0.1667, 0.8333, 0.4229], ["N", 0.0, 0.0, 0.4229], ["N", 0.1667, 0.3333, 0.4229], ["N", 0.3333, 0.6667, 0.4229], ["N", 0.3333, 0.1667, 0.4229], ["N", 0.5, 0.5, 0.4229], ["N", 0.6667, 0.8333, 0.4229], ["N", 0.5, 0.0, 0.4229], ["N", 0.6667, 0.3333, 0.4229], ["N", 0.8333, 0.6667, 0.4229], ["N", 0.8333, 0.1667, 0.4229], ["Ga", 0.0, 0.5, 0.3808], ["Ga", 0.1667, 0.8333, 0.3808], ["Ga", 0.0, 0.0, 0.3808], ["Ga", 0.1667, 0.3333, 0.3808], ["Ga", 0.3333, 0.6667, 0.3808], ["Ga", 0.3333, 0.1667, 0.3808], ["Ga", 0.5, 0.5, 0.3808], ["Ga", 0.6667, 0.8333, 0.3808], ["Ga", 0.5, 0.0, 0.3808], ["Ga", 0.6667, 0.3333, 0.3808], ["Ga", 0.8333, 0.6667, 0.3808], ["Ga", 0.8333, 0.1667, 0.3808], ["N", 0.1667, 0.6667, 0.367], ["N", 0.3333, 1.0, 0.367], ["N", 0.1667, 0.1667, 0.367], ["N", 0.3333, 0.5, 0.367], ["N", 0.5, 0.8333, 0.367], ["N", 0.5, 0.3333, 0.367], ["N", 0.6667, 0.6667, 0.367], ["N", 0.8333, 1.0, 0.367], ["N", 0.6667, 0.1667, 0.367], ["N", 0.8333, 0.5, 0.367], ["N", 0.0, 0.8333, 0.367], ["N", 1.0, 0.3333, 0.367], ["H", 0.3333, 1.0, 0.345], ["H", 0.1667, 0.1667, 0.345], ["H", 0.3333, 0.5, 0.345], ["H", 0.5, 0.8333, 0.345], ["H", 0.6667, 0.6667, 0.345], ["H", 0.6667, 0.1667, 0.345], ["H", 0.8333, 0.5, 0.345], ["H", 0.0, 0.8333, 0.345], ["H", 1.0, 0.3333, 0.345], ["Ga", 0.9969, 0.4962, 0.9999], ["Ga", 0.168, 0.832, 0.0007], ["Ga", 0.0047, 0.0007, 0.9993], ["Ga", 0.1644, 0.331, 0.0015], ["Ga", 0.3311, 0.6646, 0.9985], ["Ga", 0.3338, 0.1667, 0.0015], ["Ga", 0.4986, 0.5017, 0.0015], ["Ga", 0.6726, 0.8383, 0.9997], ["Ga", 0.5016, 0.9943, 0.9965], ["Ga", 0.6624, 0.3313, 0.9994], ["Ga", 0.8309, 0.6676, 0.0006], ["Ga", 0.8356, 0.1698, 0.0011], ["N", 0.1659, 0.6636, 0.0138], ["N", 0.3384, 0.0001, 0.0131], ["N", 0.1689, 0.1673, 0.0147], ["N", 0.3329, 0.5011, 0.0138], ["N", 0.4993, 0.8303, 0.0128], ["N", 0.5003, 0.3351, 0.0139], ["N", 0.666, 0.6676, 0.0141], ["N", 0.84, 0.0042, 0.0141], ["N", 0.6608, 0.1642, 0.013], ["N", 0.8288, 0.4979, 0.0132], ["N", 0.9994, 0.8315, 0.0141], ["N", 0.9997, 0.3344, 0.0152], ["Ga", 0.1668, 0.666, 0.0557], ["Ga", 0.335, 0.9998, 0.0555], ["Ga", 0.1664, 0.1665, 0.0562], ["Ga", 0.3331, 0.5008, 0.0559], ["Ga", 0.4995, 0.833, 0.0551], ["Ga", 0.5005, 0.3336, 0.0561], ["Ga", 0.6669, 0.6673, 0.0561], ["Ga", 0.8349, 0.0008, 0.0558], ["Ga", 0.6648, 0.1658, 0.0554], ["Ga", 0.8327, 0.4996, 0.0556], ["Ga", 1.0, 0.8334, 0.0559], ["Ga", 0.9997, 0.3336, 0.0564], ["N", 0.0, 0.5, 0.0698], ["N", 0.1667, 0.8333, 0.0698], ["N", 0.0, 0.0, 0.0698], ["N", 0.1667, 0.3333, 0.0698], ["N", 0.3333, 0.6667, 0.0698], ["N", 0.3333, 0.1667, 0.0698], ["N", 0.5, 0.5, 0.0698], ["N", 0.6667, 0.8333, 0.0698], ["N", 0.5, 0.0, 0.0698], ["N", 0.6667, 0.3333, 0.0698], ["N", 0.8333, 0.6667, 0.0698], ["N", 0.8333, 0.1667, 0.0698], ["Ga", 0.0, 0.5, 0.1119], ["Ga", 0.1667, 0.8333, 0.1119], ["Ga", 0.0, 0.0, 0.1119], ["Ga", 0.1667, 0.3333, 0.1119], ["Ga", 0.3333, 0.6667, 0.1119], ["Ga", 0.3333, 0.1667, 0.1119], ["Ga", 0.5, 0.5, 0.1119], ["Ga", 0.6667, 0.8333, 0.1119], ["Ga", 0.5, 0.0, 0.1119], ["Ga", 0.6667, 0.3333, 0.1119], ["Ga", 0.8333, 0.6667, 0.1119], ["Ga", 0.8333, 0.1667, 0.1119], ["N", 0.1667, 0.6667, 0.1257], ["N", 0.3333, 1.0, 0.1257], ["N", 0.1667, 0.1667, 0.1257], ["N", 0.3333, 0.5, 0.1257], ["N", 0.5, 0.8333, 0.1257], ["N", 0.5, 0.3333, 0.1257], ["N", 0.6667, 0.6667, 0.1257], ["N", 0.8333, 1.0, 0.1257], ["N", 0.6667, 0.1667, 0.1257], ["N", 0.8333, 0.5, 0.1257], ["N", 0.0, 0.8333, 0.1257], ["N", 1.0, 0.3333, 0.1257], ["Ga", 0.1667, 0.6667, 0.1679], ["Ga", 0.3333, 1.0, 0.1679], ["Ga", 0.1667, 0.1667, 0.1679], ["Ga", 0.3333, 0.5, 0.1679], ["Ga", 0.5, 0.8333, 0.1679], ["Ga", 0.5, 0.3333, 0.1679], ["Ga", 0.6667, 0.6667, 0.1679], ["Ga", 0.8333, 1.0, 0.1679], ["Ga", 0.6667, 0.1667, 0.1679], ["Ga", 0.8333, 0.5, 0.1679], ["Ga", 0.0, 0.8333, 0.1679], ["Ga", 1.0, 0.3333, 0.1679], ["N", 0.0, 0.5, 0.1817], ["N", 0.1667, 0.8333, 0.1817], ["N", 0.0, 0.0, 0.1817], ["N", 0.1667, 0.3333, 0.1817], ["N", 0.3333, 0.6667, 0.1817], ["N", 0.3333, 0.1667, 0.1817], ["N", 0.5, 0.5, 0.1817], ["N", 0.6667, 0.8333, 0.1817], ["N", 0.5, 0.0, 0.1817], ["N", 0.6667, 0.3333, 0.1817], ["N", 0.8333, 0.6667, 0.1817], ["N", 0.8333, 0.1667, 0.1817], ["Ga", 0.0, 0.5, 0.2239], ["Ga", 0.1667, 0.8333, 0.2239], ["Ga", 0.0, 0.0, 0.2239], ["Ga", 0.1667, 0.3333, 0.2239], ["Ga", 0.3333, 0.6667, 0.2239], ["Ga", 0.3333, 0.1667, 0.2239], ["Ga", 0.5, 0.5, 0.2239], ["Ga", 0.6667, 0.8333, 0.2239], ["Ga", 0.5, 0.0, 0.2239], ["Ga", 0.6667, 0.3333, 0.2239], ["Ga", 0.8333, 0.6667, 0.2239], ["Ga", 0.8333, 0.1667, 0.2239], ["N", 0.1667, 0.6667, 0.2377], ["N", 0.3333, 1.0, 0.2377], ["N", 0.1667, 0.1667, 0.2377], ["N", 0.3333, 0.5, 0.2377], ["N", 0.5, 0.8333, 0.2377], ["N", 0.5, 0.3333, 0.2377], ["N", 0.6667, 0.6667, 0.2377], ["N", 0.8333, 1.0, 0.2377], ["N", 0.6667, 0.1667, 0.2377], ["N", 0.8333, 0.5, 0.2377], ["N", 0.0, 0.8333, 0.2377], ["N", 1.0, 0.3333, 0.2377], ["H", 0.3333, 1.0, 0.2597], ["H", 0.1667, 0.1667, 0.2597], ["H", 0.3333, 0.5, 0.2597], ["H", 0.5, 0.8333, 0.2597], ["H", 0.6667, 0.6667, 0.2597], ["H", 0.6667, 0.1667, 0.2597], ["H", 0.8333, 0.5, 0.2597], ["H", 0.0, 0.8333, 0.2597], ["H", 1.0, 0.3333, 0.2597], ["O", 0.8807, 0.0466, 0.9148], ["Hf", 0.373, 0.8153, 0.9271], ["O", 0.6754, 0.6777, 0.6889], ["O", 0.9841, 0.4901, 0.6444], ["N", 0.1644, 0.3177, 0.6465], ["O", 0.0734, 0.8915, 0.9098], ["O", 0.8362, 0.5028, 0.8549], ["O", 0.1374, 0.4883, 0.8549], ["O", 0.5166, 0.9573, 0.9559], ["O", 0.6062, 0.1211, 0.8128], ["O", 0.4798, 0.5089, 0.6467], ["N", 0.9722, 0.3592, 0.9048], ["Ti", 0.7228, 0.0195, 0.9414], ["Hf", 0.9971, 0.6718, 0.9409], ["Ti", 0.1973, 0.3716, 0.8706], ["N", 0.7034, 0.8549, 0.96], ["O", 0.0896, 0.9657, 0.8557], ["O", 0.0662, 0.0094, 0.962], ["Hf", 0.8045, 0.3278, 0.9343], ["Hf", 0.1517, 0.9915, 0.6729], ["O", 0.7763, 0.9819, 0.7466], ["Hf", 0.1867, 0.0172, 0.767], ["N", 0.1006, 0.0893, 0.7976], ["Ti", 0.1894, 0.683, 0.7759], ["O", 0.1566, 0.3414, 0.9628], ["O", 0.1501, 0.657, 0.9135], ["Hf", 0.5974, 0.7444, 0.871], ["Ti", 0.9285, 0.0286, 0.7722], ["Hf", 0.3314, 0.3389, 0.6694], ["N", 0.9851, 0.8203, 0.6955], ["Ti", 0.495, 0.1143, 0.783], ["O", 0.0014, 0.5796, 0.7656], ["Hf", 0.2244, 0.9009, 0.8791], ["O", 0.7108, 0.1389, 0.9104], ["O", 0.617, 0.7167, 0.74], ["O", 0.6782, 0.1862, 0.7019], ["O", 0.7724, 0.9457, 0.8641], ["O", 0.3344, 0.9723, 0.9159], ["O", 0.6379, 0.6038, 0.8499], ["Ti", 0.1995, 0.2567, 0.727], ["O", 0.5394, 0.336, 0.8323], ["N", 0.1568, 0.1667, 0.6922], ["N", 0.3348, 0.4342, 0.7142], ["N", 0.8127, 0.1814, 0.9616], ["Hf", 0.3324, 0.8322, 0.7183], ["O", 0.0441, 0.1884, 0.8725], ["O", 0.3227, 0.1696, 0.6476], ["O", 0.3336, 0.0056, 0.6986], ["N", 0.7801, 0.5777, 0.7361], ["O", 0.6669, 0.2954, 0.6423], ["Hf", 0.4323, 0.5825, 0.7473], ["Hf", 0.007, 0.5387, 0.8783], ["O", 0.6393, 0.333, 0.9563], ["Hf", 0.6952, 0.0152, 0.8308], ["O", 0.0274, 0.196, 0.7473], ["O", 0.1283, 0.7186, 0.8576], ["Hf", 0.6622, 0.6862, 0.9367], ["Hf", 0.9395, 0.9461, 0.887], ["O", 0.2583, 0.4395, 0.9048], ["O", 0.8581, 0.6634, 0.6424], ["O", 0.4363, 0.5039, 0.7863], ["Ti", 0.7372, 0.5527, 0.8852], ["Ti", 0.006, 0.1742, 0.6654], ["O", 0.1363, 0.7002, 0.7054], ["Hf", 0.0016, 0.664, 0.6661], ["O", 0.5876, 0.4873, 0.9111], ["Hf", 0.5007, 0.1763, 0.718], ["N", 0.9808, 0.493, 0.9589], ["Hf", 0.8377, 0.1575, 0.7232], ["Hf", 0.5127, 0.7046, 0.6661], ["O", 0.5334, 0.3522, 0.698], ["Hf", 0.8177, 0.3187, 0.6669], ["Ti", 0.447, 0.2512, 0.8722], ["O", 0.8394, 0.4937, 0.6879], ["O", 0.3174, 0.6803, 0.7502], ["Ti", 0.6964, 0.5289, 0.7003], ["O", 0.9635, 0.2864, 0.692], ["O", 0.8125, 0.0029, 0.8028], ["O", 0.3522, 0.1773, 0.9611], ["O", 0.8343, 0.287, 0.752], ["N", 0.9683, 0.8962, 0.7524], ["O", 0.3903, 0.5678, 0.8533], ["N", 0.1828, 0.8369, 0.96], ["Hf", 0.7934, 0.427, 0.7636], ["O", 0.3715, 0.2438, 0.9076], ["O", 0.3501, 0.6749, 0.6438], ["Ti", 0.8752, 0.1846, 0.8881], ["O", 0.3037, 0.297, 0.8474], ["O", 0.3645, 0.8171, 0.8802], ["O", 0.3099, 0.6503, 0.9573], ["O", 0.5068, 0.5013, 0.9606], ["O", 0.8268, 0.672, 0.9597], ["O", 0.1911, 0.8367, 0.7563], ["Ti", 0.4834, 0.342, 0.9399], ["Ti", 0.7083, 0.3243, 0.8387], ["N", 0.776, 0.7437, 0.8963], ["O", 0.6514, 0.8459, 0.6426], ["O", 0.8523, 0.0137, 0.6941], ["O", 0.5304, 0.8263, 0.839], ["O", 0.1573, 0.842, 0.6454], ["N", 0.2659, 0.714, 0.8105], ["O", 0.7941, 0.2101, 0.8527], ["O", 0.0185, 0.0179, 0.6451], ["O", 0.3593, 0.0776, 0.8584], ["O", 0.8581, 0.181, 0.6428], ["Hf", 0.1496, 0.4709, 0.9373], ["O", 0.6276, 0.3107, 0.8797], ["Ti", 0.2014, 0.9977, 0.943], ["Ti", 0.2092, 0.1005, 0.8278], ["Hf", 0.47, 0.4743, 0.8263], ["O", 0.3023, 0.1735, 0.7411], ["O", 0.7774, 0.405, 0.8051], ["O", 0.4591, 0.0091, 0.7486], ["Ti", 0.3013, 0.6889, 0.8472], ["Hf", 0.9947, 0.7296, 0.7335], ["N", 0.3262, 0.0673, 0.8004], ["Hf", 0.8017, 0.8453, 0.7177], ["N", 0.8645, 0.5399, 0.9094], ["O", 0.5755, 0.2736, 0.7587], ["O", 0.4633, 0.794, 0.6986], ["O", 0.5316, 0.7505, 0.9118]]}, "definitions": "The barrier for holes is the channel's valence edge less the insulator's, and that for electrons is the insulator's conduction edge less the channel's. By our own rule, the glass's valence edge passes over one filled level for every 20 anions, which in oxides usually puts it 0.2 to 0.7 eV under the highest, and with nitrogen can put it further. Its conduction edge passes over up to as many empty levels that are spread over fewer than ten atoms.", "run_times": ["r²SCAN and HSE06 on the channel's crystal (4 atoms): 11 s on 16 vCPUs (Intel Xeon).", "melt, quench and vibrations of the glass with PET-MAD, 6 runs (104 atoms): 2,170 to 2,314 s each on 4 vCPUs (AMD EPYC).", "r²SCAN relaxation of the glass in the DFT code, 6 runs (104 atoms): 270 to 651 s each on 16 vCPUs (AMD EPYC, Intel Xeon).", "levels of the glass in the DFT code, once with HSE06 and twice with dielectric-dependent PBE0, 6 runs (104 atoms): 491 to 787 s each on 16 vCPUs (AMD EPYC).", "melt and quench of the insulator on the channel with PET-MAD, 10 runs (289 atoms): 822 to 1,958 s each on 16 vCPUs (AMD EPYC, Intel Xeon).", "r²SCAN relaxation of the stack in the DFT code, 10 runs (379 atoms): 500 to 854 s each on 16 vCPUs (AMD EPYC, Intel Xeon)."]}